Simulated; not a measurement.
{"formula": "Nd2Mo2O7", "space_group": "I4_1/a", "property": "infrared spectrum", "method": {"name": "r²SCAN+U (U = 2.7 eV on Mo), from the harmonic vibrations at Γ and the Born charges, with those charges from Berry phases, and with the electronic permittivity in HSE06", "program": "our DFT code", "known_error": "In our tests of r²SCAN on 200 measured infrared and Raman lines of 41 crystals, half of the frequencies were within 1.6% and nine in ten within 7%, soft ones worst, but no intensity was compared with a measurement; none of those tests used our PAW files with 4f in the core or was on a magnet."}, "notes": ["In our tests HSE06's electronic permittivity was 5% below the measured one in MnO, and 7 to 25% below PBEsol+U's in four oxides.", "By symmetry, the optical modes are 4Ag + 5Bg + 6Eg, seen in Raman spectra alone; 10Au + 11Eu, seen in infrared spectra alone; and 10Bu, seen in neither.", "Only a few kinds of bond are examined in naming a mode's motion, so it may also stretch others.", "The lines are at their harmonic, transverse frequencies. Stability away from Γ wasn't calculated. Intensities are areas, averaged over directions and for a mole of the formula as it's written. A relative one has the largest as 100, and is null where symmetry forbids the line. Brackets give the direction of the field that is absorbed. Only the main shares of the kinetic energy are given.", "The remaining notes are on the crystal's structure and ground state.", "Nd is calculated as trivalent, with its 4f electrons held in the core, so their moment and levels are left out. Its PAW file is pslibrary's, regenerated with an added f projector that was set by agreement with VASP.", "The gap in r²SCAN+U may be too narrow, but a U on Mo or W can also open a gap in a crystal that is really a metal.", "r²SCAN+U can choose the wrong magnetic order, or give one to a crystal that really has none.", "With a U, an order of the d orbitals can distort a crystal far more than it really does."], "structure": {"origin_choice": 2, "cell": {"a": 7.445, "c": 10.508}, "sites": [["Nd", "8c", 0, 0, 0], ["Mo", "8d", 0, 0, 0.5], ["O", "4a", 0, 0.25, 0.125], ["O", "8e", 0, 0.25, 0.4189], ["O", "16f", 0.2063, 0.0412, 0.6318]], "relaxed_in": "r²SCAN+U (U = 2.7 eV on Mo)", "starting_structure": "a calculated one from the Materials Project"}, "values": {"infrared_active_lines": 21, "strongest_line_cm-1": 386, "its_intensity_km_per_mol": 4745, "total_intensity_km_per_mol": 13424, "highest_polar_longitudinal_frequency_cm-1": 655, "lines": [{"frequency_cm-1": 49, "symmetry": "Eu (⊥ c)", "relative_intensity": 0, "raman_active": false, "kinetic_energy": "Nd 97%"}, {"frequency_cm-1": 53, "symmetry": "Bu", "relative_intensity": null, "raman_active": false, "kinetic_energy": "Nd 99%"}, {"frequency_cm-1": 85, "symmetry": "Bu", "relative_intensity": null, "raman_active": false, "kinetic_energy": "Nd 84%"}, {"frequency_cm-1": 86, "symmetry": "Au (∥ c)", "relative_intensity": 2, "raman_active": false, "kinetic_energy": "Nd 85%"}, {"frequency_cm-1": 108, "symmetry": "Eu (⊥ c)", "relative_intensity": 8, "raman_active": false, "kinetic_energy": "Nd 49%, Mo 39%"}, {"frequency_cm-1": 110, "symmetry": "Au (∥ c)", "relative_intensity": 4, "raman_active": false, "kinetic_energy": "Nd 46%, Mo 41%"}, {"frequency_cm-1": 135, "symmetry": "Eu (⊥ c)", "relative_intensity": 3, "raman_active": false, "kinetic_energy": "Nd 69%, Mo 21%"}, {"frequency_cm-1": 137, "symmetry": "Au (∥ c)", "relative_intensity": 1, "raman_active": false, "kinetic_energy": "Nd 85%"}, {"frequency_cm-1": 156, "symmetry": "Eu (⊥ c)", "relative_intensity": 2, "raman_active": false, "kinetic_energy": "Mo 74%, Nd 16%"}, {"frequency_cm-1": 163, "symmetry": "Bu", "relative_intensity": null, "raman_active": false, "kinetic_energy": "Mo 80%, O 20%"}, {"frequency_cm-1": 193, "symmetry": "Au (∥ c)", "relative_intensity": 3, "raman_active": false, "kinetic_energy": "O 50%, Mo 44%"}, {"frequency_cm-1": 217, "symmetry": "Bu", "relative_intensity": null, "raman_active": false, "kinetic_energy": "Mo 52%, O 37%"}, {"frequency_cm-1": 230, "symmetry": "Eu (⊥ c)", "relative_intensity": 12, "raman_active": false, "kinetic_energy": "Mo 58%, O 38%"}, {"frequency_cm-1": 233, "symmetry": "Eg", "relative_intensity": null, "raman_active": true, "kinetic_energy": "O 100%"}, {"frequency_cm-1": 242, "symmetry": "Au (∥ c)", "relative_intensity": 2, "raman_active": false, "kinetic_energy": "Mo 63%, O 26%"}, {"frequency_cm-1": 250, "symmetry": "Bu", "relative_intensity": null, "raman_active": false, "kinetic_energy": "Nd 50%, Mo 31%, O 20%"}, {"frequency_cm-1": 259, "symmetry": "Ag", "relative_intensity": null, "raman_active": true, "kinetic_energy": "O 100%"}, {"frequency_cm-1": 281, "symmetry": "Eu (⊥ c)", "relative_intensity": 1, "raman_active": false, "kinetic_energy": "O 91%"}, {"frequency_cm-1": 297, "symmetry": "Bg", "relative_intensity": null, "raman_active": true, "kinetic_energy": "O 100%"}, {"frequency_cm-1": 297, "symmetry": "Au (∥ c)", "relative_intensity": 0, "raman_active": false, "kinetic_energy": "O 88%"}, {"frequency_cm-1": 298, "symmetry": "Bu", "relative_intensity": null, "raman_active": false, "kinetic_energy": "Mo 56%, Nd 42%"}, {"frequency_cm-1": 305, "symmetry": "Eu (⊥ c)", "relative_intensity": 16, "raman_active": false, "kinetic_energy": "O 72%, Mo 25%"}, {"frequency_cm-1": 314, "symmetry": "Ag", "relative_intensity": null, "raman_active": true, "kinetic_energy": "O 100%"}, {"frequency_cm-1": 318, "symmetry": "Eg", "relative_intensity": null, "raman_active": true, "kinetic_energy": "O 100%"}, {"frequency_cm-1": 324, "symmetry": "Bu", "relative_intensity": null, "raman_active": false, "kinetic_energy": "O 82%"}, {"frequency_cm-1": 357, "symmetry": "Bg", "relative_intensity": null, "raman_active": true, "kinetic_energy": "O 100%"}, {"frequency_cm-1": 363, "symmetry": "Au (∥ c)", "relative_intensity": 50, "raman_active": false, "kinetic_energy": "O 51%, Mo 40%", "motion": "stretches Mo–O"}, {"frequency_cm-1": 386, "symmetry": "Eu (⊥ c)", "relative_intensity": 100, "raman_active": false, "kinetic_energy": "O 73%, Mo 20%"}, {"frequency_cm-1": 393, "symmetry": "Bu", "relative_intensity": null, "raman_active": false, "kinetic_energy": "O 78%, Mo 17%"}, {"frequency_cm-1": 399, "symmetry": "Bg", "relative_intensity": null, "raman_active": true, "kinetic_energy": "O 100%"}, {"frequency_cm-1": 408, "symmetry": "Eg", "relative_intensity": null, "raman_active": true, "kinetic_energy": "O 100%"}, {"frequency_cm-1": 421, "symmetry": "Au (∥ c)", "relative_intensity": 0, "raman_active": false, "kinetic_energy": "O 86%"}, {"frequency_cm-1": 422, "symmetry": "Bu", "relative_intensity": null, "raman_active": false, "kinetic_energy": "O 63%, Mo 35%", "motion": "stretches Mo–O"}, {"frequency_cm-1": 428, "symmetry": "Eu (⊥ c)", "relative_intensity": 15, "raman_active": false, "kinetic_energy": "O 88%", "motion": "stretches Mo–O"}, {"frequency_cm-1": 442, "symmetry": "Au (∥ c)", "relative_intensity": 7, "raman_active": false, "kinetic_energy": "O 66%, Mo 34%", "motion": "stretches Mo–O"}, {"frequency_cm-1": 490, "symmetry": "Ag", "relative_intensity": null, "raman_active": true, "kinetic_energy": "O 100%"}, {"frequency_cm-1": 499, "symmetry": "Eu (⊥ c)", "relative_intensity": 32, "raman_active": false, "kinetic_energy": "O 89%", "motion": "stretches Mo–O"}, {"frequency_cm-1": 508, "symmetry": "Au (∥ c)", "relative_intensity": 21, "raman_active": false, "kinetic_energy": "O 89%", "motion": "stretches Mo–O"}, {"frequency_cm-1": 527, "symmetry": "Eg", "relative_intensity": null, "raman_active": true, "kinetic_energy": "O 100%", "motion": "stretches Mo–O"}, {"frequency_cm-1": 558, "symmetry": "Bu", "relative_intensity": null, "raman_active": false, "kinetic_energy": "O 97%", "motion": "stretches Mo–O"}, {"frequency_cm-1": 559, "symmetry": "Bg", "relative_intensity": null, "raman_active": true, "kinetic_energy": "O 100%"}, {"frequency_cm-1": 562, "symmetry": "Eg", "relative_intensity": null, "raman_active": true, "kinetic_energy": "O 100%"}, {"frequency_cm-1": 562, "symmetry": "Eu (⊥ c)", "relative_intensity": 2, "raman_active": false, "kinetic_energy": "O 97%", "motion": "stretches Mo–O"}, {"frequency_cm-1": 575, "symmetry": "Ag", "relative_intensity": null, "raman_active": true, "kinetic_energy": "O 100%", "motion": "stretches Mo–O"}, {"frequency_cm-1": 697, "symmetry": "Bg", "relative_intensity": null, "raman_active": true, "kinetic_energy": "O 100%", "motion": "stretches Mo–O"}, {"frequency_cm-1": 699, "symmetry": "Eg", "relative_intensity": null, "raman_active": true, "kinetic_energy": "O 100%", "motion": "stretches Mo–O"}]}, "ground_state": {"method": "r²SCAN+U", "program": "our DFT code", "energy_above_hull_meV_per_atom": 0, "magnetic_order_without_4f_moments": "ferromagnetic"}, "notes_on_the_results": {"notes": ["The Born charges, as means over directions and each element's atoms, are 4.13 for Nd, 5.41 for Mo and −2.73 for O. A line's dipole needn't follow from the mean Born charges, since their principal values run from 4.00 to 6.53 for Mo and from −4.36 to −1.76 for O.", "The remaining notes are on the crystal's structure and ground state.", "The crystal's relaxation began in space group Fd-3m with 22 atoms in the primitive cell, and didn't keep that symmetry.", "The gap depends on the magnetic order: on the k-points of the final runs in r²SCAN+U, an order with opposed spins at +15.4 meV per Mo has a gap about 0.3 eV wider than the given order's."]}, "run_times": {"this_property": ["Our DFT code, r²SCAN+U finite-difference Γ-point phonons with their ground state (22 atoms, 75 k-points, spin-polarised): 9.0 min on 16 vCPUs (AMD EPYC).", "Our DFT code, r²SCAN+U single point with Berry-phase polarisation, 18 runs (22 atoms, 5×5×5 k-mesh, spin-polarised): 15 s to 2.1 min each on 16 vCPUs (Intel Xeon), summing to 24 min.", "Our DFT code, HSE06 single point (22 atoms, 3×3×3 k-mesh, spin-polarised): 2.8 min on 16 vCPUs (Intel Xeon).", "Our DFT code, HSE06 DFPT permittivity and Born charges with their ground state (22 atoms, 3×3×3 k-mesh, 4×4×4 k-mesh for the field's response in a reduced basis, 2×2×2 k-mesh for the exact exchange in that response, spin-polarised): 62 min on 32 vCPUs (Intel Xeon).", "Together these used 43 vCPU-hours."]}}